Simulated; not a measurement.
{"formula": "RbTlGeSeS2", "space_group": "C2/m", "property": "refractive index and optical absorption", "method": {"name": "r²SCAN+rVV10 by independent particles, moved to HSE06's gap, without excitons, local fields, phonons or spin–orbit coupling", "program": "dft", "known_error": "In our tests on 54 crystals with direct gaps over 1.2 eV, it missed the refractive index measured below the gap by 3% on average, while Abbe numbers were about a quarter too high, and absorption near the edge was often only half the measured."}, "notes": ["If p, d or f levels of Tl form a band edge, spin–orbit coupling mixes them, which can brighten a weak or forbidden transition, though not one that parity forbids, and can shrink the spread between polarisations.", "The onsets share the error of HSE06's gap. In our tests on 150 semiconductors to which it gave 1 to 4 eV, HSE06 missed the measured gap by 0.3 eV on average, and was up to about 1 eV too narrow in ionic ones.", "Coordinates of k are in the reciprocal axes of the conventional cell.", "The remaining notes are on the crystal's structure and ground state.", "The gap in r²SCAN+rVV10 is typically 20 to 30% too narrow, by our tests."], "caution": "Some of these results are doubtful; see the notes after them.", "values": {"refractive_index_at_long_wavelengths": 2.36, "electronic_permittivity": 5.58, "refractive_index_at_589_nm": 2.56, "refractive_index_at_589_nm_by_polarisation": {"along b": 2.5, "at 27° from c": 2.53, "at 62° from a": 2.64}, "birefringence_at_long_wavelengths": 0.127, "birefringence_at_589_nm": 0.135, "abbe_number": null, "onset_of_direct_absorption_at_1_per_μm_eV": 2.75, "onset_above_band_gap_eV": 0.46, "onset_of_direct_absorption_at_10_per_μm_eV": 2.9, "direct_absorption_at_589_nm_per_μm": 0, "efficiency_of_an_ideal_solar_cell_0.5_μm_thick_by_direct_absorption_percent": 6.7}, "structure": {"cell": {"a": 13.052, "b": 6.784, "c": 9.639, "beta": 124.85}, "sites": [["Rb", "4i", 0.216, 0, 0.8412], ["Tl", "4i", 0.4038, 0, 0.6113], ["Ge", "4i", 0.116, 0, 0.1867], ["Se", "4i", 0.106, 0, 0.4176], ["S", "4g", 0, 0.2468, 0], ["S", "4i", 0.3036, 0, 0.245]], "relaxed_in": "r²SCAN+rVV10", "starting_structure": "a calculated one from the Open Quantum Materials Database"}, "ground_state": {"method": "r²SCAN+rVV10", "program": "dft", "energy_above_hull_meV_per_atom": 0, "magnetic_order": "none"}, "notes_on_the_results": {"notes": ["Every transition is moved up by 0.46 eV, which makes the least direct gap 2.68 eV, as in HSE06. The band gap in HSE06 is 2.29 eV, and without phonons nothing is absorbed between the two.", "The transition across r²SCAN+rVV10's least direct gap, at the zone-boundary point k = (0.5, 0.5, 0), is forbidden or nearly so: its Kane energy 2|p|²/m is under 0.01 eV. The first transition at that point whose mean Kane energy is 1 eV or more lies 0.50 eV higher.", "Some polarisation reaches 1 per μm at 2.71 eV, and at 2.80 eV all of them do, a spread of 0.09 eV. The first polarisation lies along b and the last at 50° from a, 90° apart.", "Up to 10 eV, the mean ε₂, smoothed by 0.1 eV, has peaks of 6.7 at 5.6 eV and 7.9 at 7.1 eV.", "The mean index rises by 0.2242 from 656 to 486 nm, for an Abbe number of 7.0, which doesn't count, since the crystal absorbs at or near those wavelengths.", "Sunlight (AM1.5G) offers 9.1 mA/cm² above the band gap of 2.29 eV, of which a film 500 nm thick on a mirror, with no reflection at its front, absorbs 3.7 by direct transitions. With only the radiative loss of a perfect absorber with that gap, a film's efficiency would be 6.7%. With so indirect a gap a real film also absorbs with a phonon's help, as silicon does, and could be far more efficient.", "Spin–orbit coupling, which is left out, narrows the least direct gap by 0.10 eV, and may move the onsets by as much."]}, "run_times": {"this_property": ["HSE06 single point with band energies (12 atoms, 36 k-points, bands at 6 k-points): 20 s on 16 vCPUs (AMD EPYC).", "r²SCAN+rVV10 single point with independent-particle optics (12 atoms, 48 k-points, 126 bands, k·p interpolation between the k-points): 71 s on 4 vCPUs (Intel Xeon).", "r²SCAN+rVV10 single point with independent-particle optics (12 atoms, 48 k-points, 1 k-point for the optics, 23 empty bands): 43 s on 4 vCPUs (Intel Xeon).", "Together these used 13 vCPU-minutes."]}}